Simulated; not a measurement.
{"formula": "Ag3SbSe4", "space_group": "Pmn2_1", "property": "point defect", "of": {"defect": "Ag vacancy", "site": ["Ag", "4b", 0.203, 0.2804, 0.3669]}, "method": {"name": "HSE06 supercell at one k-point, with the atoms held where r²SCAN+rVV10 left them after a search in PBEsol, and corrected for its size", "program": "VASP 6.6.1, with our DFT code for the band gap and the permittivities, and pydefect 0.10.1 for the correction"}, "notes": ["A shallow level's depth isn't the hybrid's own, since the model takes its mass and permittivity from the study in r²SCAN.", "The remaining notes are on the crystal's structure and ground state.", "r²SCAN+rVV10 puts Cu's and Ag's filled d levels too high, so such a compound's gap is typically 0.6 to 1.1 eV too narrow, and can close."], "caution": "Some of these results are doubtful; see the notes after them.", "values": {"host_band_gap_eV": 0.88, "stable_charges": [0, -1], "transition_levels": [{"charges": "0/-1", "above_valence_band_eV": 0.05, "below_conduction_band_eV": 0.83, "kind": "shallow acceptor"}]}, "structure": {"cell": {"a": 8.137, "b": 7.531, "c": 6.805}, "sites": [["Ag", "2a", 0, 0.1641, 0], ["Ag", "4b", 0.203, 0.2804, 0.3669], ["Sb", "2a", 0, 0.8039, 0.3981], ["Se", "2a", 0, 0.0964, 0.5783], ["Se", "2a", 0, 0.8192, 0.0285], ["Se", "4b", 0.2454, 0.6238, 0.5025]], "relaxed_in": "r²SCAN+rVV10", "starting_structure": "a guess, made by putting other elements into another crystal's structure, and relaxing or resizing it with learned potentials"}, "ground_state": {"method": "r²SCAN+rVV10", "program": "our DFT code", "energy_above_hull_meV_per_atom": 46, "magnetic_order": "none"}, "notes_on_the_results": {"notes": ["Charges from +1 to −1 were calculated, in a supercell of 48 atoms whose images lie 10.2 Å apart. There, at one mean-value k-point, away from Γ, VASP relaxed seven defect structures with PBEsol, and then, with r²SCAN+rVV10, the best at each charge that the defect held. A relaxation stops, often at its first step in the second functional, once it is predicted to gain under 4 meV more in the first or 8 meV in the second, and that gain is counted. One that runs out of steps may have up to 50 meV left. The size correction (after Kumagai and Oba) uses a static permittivity of 11.6 to 12.3 by axis, from our DFT code's perturbation theory with r²SCAN. That functional gives this crystal a direct gap of only 0.37 eV, so the permittivity is a rough one, from a coarse k-mesh that avoids the points of high symmetry. Of two sites it is on the one that is lowest at a charge of −1, by 0.04 eV in PBEsol. Its other charges were started only there, and on another site its levels may differ.", "VASP then ran HSE06 on two of the defect's structures and on the perfect cell, with the atoms held. Those are the states that were stable in r²SCAN or might become so, and the hybrid hasn't tested any other charge. The valence-band top is the perfect cell's highest level, moved by r²SCAN's step from its k-point to the true top, and the gap of 0.9 eV is HSE06's by our DFT code. These values leave out spin–orbit coupling, which hardly changes the ground state's gap.", "As the Fermi level rises through the gap, the defect's charge goes from 0 to −1. (0/−1) is shallow: no deeper state of its hole was found, and a hydrogen-like model with a calculated band mass of 0.5 free-electron masses binds it by roughly 0.047 eV. No positive state was found to be stable in the gap.", "Counting from the valence-band top, the study from r²SCAN+rVV10's energies, in the same gap, has (0/−1) shallow, about 0.047 eV from the valence-band top by a hydrogen-like model.", "At a charge of −1, its 4 nearest Se (at first 2.59 to 2.77 Å away) move by 0.1 to 0.6 Å inwards, and its nearest Ag (at first 3.12 Å away) moves about 0.05 Å inwards.", "In HSE06 some of the charge is in a band at a charge of 0, so that state is left out.", "These further numbers aren't settled. A state at a charge of 0 isn't counted, since some of the charge is in a band. If it is counted, then by HSE06's own states, at 0 and −1, (0/−1) lies 0.10 eV inside the valence band. The energy of so spread a hole depends on the cell. At its one k-point, the perfect crystal's highest filled level lies 0.21 eV below the valence-band top, and the hole gains up to 0.10 eV by exchange with itself.", "The remaining notes are on the crystal's structure and ground state.", "The crystal's relaxation moved far from the starting structure.", "The ground state's band edges weren't searched for again with spin–orbit coupling, so its gap with that may be too wide."], "on_the_method": {"known_error": "This sort of defect wasn't checked systematically, but donors' levels deeper than 0.1 eV were 0.3 eV from measured ones on average, and anion vacancies' 0.5 eV."}}, "run_times": {"this_property": ["Our DFT code, r²SCAN single point, 2 runs (16 atoms): 21 s (24 k-points) and 41 s (96 k-points) on 4 vCPUs (AMD EPYC).", "Our DFT code, r²SCAN single point with band energies (16 atoms, 54 k-points, bands at 63 k-points): 28 s on 16 vCPUs (AMD EPYC).", "Our DFT code, r²SCAN single point with band energies, 2 runs (16 atoms, 54 k-points): 34 s (bands at 9 k-points) and 35 s (bands at 7 k-points) on 4 vCPUs (AMD EPYC).", "Our DFT code, HSE06 single point with band energies (16 atoms, 36 k-points, bands at 2 k-points): 5.0 min on 16 vCPUs (AMD EPYC).", "Our DFT code, HSE06 single point (16 atoms, 36 k-points): 5.2 min on 16 vCPUs (AMD EPYC).", "Our DFT code, r²SCAN single point with band energies (16 atoms, 54 k-points, bands at 4 k-points): 24 s on 4 vCPUs (AMD EPYC).", "Our DFT code, r²SCAN DFPT permittivity and Born charges with their ground state (16 atoms, 24 k-points): 6.6 min on 16 vCPUs (AMD EPYC).", "Our DFT code, r²SCAN DFPT Γ-point phonons with their ground state (16 atoms, 24 k-points): 52 min on 16 vCPUs (AMD EPYC).", "pydefect, finite-size charge corrections, 7 runs: 2 to 4 s each on 4 vCPUs, summing to 17 s.", "Its runs, timed or not, include those on the perfect crystal, and the semilocal search for the defect's structures."]}}